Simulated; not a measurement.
{"material": "amorphous Si₀.₆Al₀.₄O₁.₈ on monolayer MoS₂", "family": "amorphous insulators on monolayer channels", "design": {"channel": "MoS2", "host": "Si", "guest": "Al", "share": 0.4, "nitrogen": 0}, "what": "one cell of amorphous Si₀.₆Al₀.₄O₁.₈", "formula": "Al16O72Si24", "method": "Quenched from the melt with the learned potential PET-MAD, which also gave the vibrations, and relaxed with its cell in r²SCAN (our DFT code). The gap with vibrations is from one snapshot, so its difference from the gap at rest is noisy. A gap is at Γ. It passes over one filled level for every 20 anions, and up to as many empty ones that are spread over fewer than ten atoms. The optical permittivity is from r²SCAN in VASP.", "check_against_measurements": {"summary": "This method failed its check, against 20 barriers for holes by photoemission on MoS₂ and WS₂ of one or more layers. A change of insulator was 1.31 eV off (root mean square), where 0.5 was allowed and predicting no change gives 1.28. The values were 1.0 eV off, and the worst, one each of TiO₂ and ZnO, 2.5 eV. Three changes of channel on silica were 0.95 eV off, against 0.57. Six conduction edges by internal photoemission were from 0.4 eV too low to 1.4 eV too high. These figures are from before hydrogen was tethered to the anions in the melt. The channel's gap, which the barrier for electrons subtracts, is unchecked, as are the density, the permittivity and the bonds.", "properties": {}}, "caveats": ["By our own rule, a cell is partly crystallised if its cations' strongest Bragg peak is over half a perfect crystal's. Glassy ones have 0.15 to 0.4 of it, and some lie between.", "The hybrid's gaps of these glasses can miss those of real films by about 2 eV either way. Silica's is 9.9 eV against a measured 8.9 (Afanas'ev and Stesmans, 2000)."], "quench_ps": 13.8, "partly_crystallised": false, "density_g_cm3": 2.303, "optical_permittivity_zz": 2.223, "gap_ev": {"r2scan": 5.161, "hse06": 6.269, "dielectric_dependent_pbe0": 9.076, "dielectric_dependent_pbe0_with_vibrations": 8.695}, "cations": {"Al": {"anions_around": 4.312, "median_bond_angstrom": 1.779}, "Si": {"anions_around": 4.0, "median_bond_angstrom": 1.62}}, "largest_force_left_ev_angstrom": 0.055, "structure_from_learned_potential": {"lattice_angstrom": [[11.763, 0.0, 0.0], [0.0, 11.763, 0.0], [0.0, 0.0, 11.763]], "sites_fractional": [["Si", 0.7951, 0.7563, 0.2103], ["Al", 0.8097, 0.4915, 0.139], ["O", 0.8175, 0.8247, 0.0894], ["Si", 0.6033, 0.9431, 0.7117], ["O", 0.068, 0.4116, 0.3944], ["O", 0.6942, 0.6782, 0.6373], ["Si", 0.1356, 0.3408, 0.4969], ["Si", 0.6585, 0.9832, 0.479], ["Si", 0.1717, 0.2028, 0.9015], ["O", 0.3564, 0.4825, 0.7137], ["Si", 0.0832, 0.5689, 0.1263], ["O", 0.8206, 0.1697, 0.2721], ["O", 0.3713, 0.8994, 0.9223], ["O", 0.7654, 0.2821, 0.6458], ["O", 0.4458, 0.2627, 0.0354], ["O", 0.0764, 0.6996, 0.1664], ["O", 0.6309, 0.2871, 0.2295], ["O", 0.1686, 0.0717, 0.5357], ["O", 0.4646, 0.7563, 0.3311], ["Si", 0.4002, 0.679, 0.4297], ["O", 0.7626, 0.7765, 0.8585], ["O", 0.1348, 0.9207, 0.9258], ["O", 0.554, 0.2771, 0.6823], ["Si", 0.2591, 0.7696, 0.6245], ["O", 0.9955, 0.0629, 0.3496], ["Si", 0.5918, 0.591, 0.6071], ["O", 0.1074, 0.8623, 0.3306], ["O", 0.7344, 0.4333, 0.0282], ["O", 0.0401, 0.0294, 0.7227], ["O", 0.1216, 0.5501, 0.9974], ["O", 0.7252, 0.9805, 0.7555], ["Si", 0.5527, 0.8532, 0.2924], ["Si", 0.7593, 0.2093, 0.5313], ["Al", 0.8313, 0.8927, 0.8035], ["O", 0.3228, 0.4798, 0.9406], ["O", 0.4211, 0.1639, 0.2515], ["Si", 0.4662, 0.1723, 0.697], ["Si", 0.6601, 0.3626, 0.6837], ["O", 0.7629, 0.6359, 0.1455], ["Al", 0.2934, 0.142, 0.4759], ["Al", 0.8345, 0.9761, 0.058], ["Si", 0.9487, 0.1359, 0.2317], ["O", 0.6978, 0.4169, 0.805], ["O", 0.0759, 0.6467, 0.3834], ["O", 0.9613, 0.4992, 0.1406], ["O", 0.6956, 0.0188, 0.0824], ["Al", 0.4224, 0.4141, 0.0326], ["O", 0.741, 0.298, 0.4294], ["O", 0.1484, 0.8505, 0.6184], ["Si", 0.4174, 0.1556, 0.9535], ["Al", 0.0106, 0.3912, 0.2522], ["O", 0.5007, 0.9326, 0.187], ["O", 0.385, 0.1627, 0.589], ["O", 0.5403, 0.5968, 0.7387], ["Al", 0.2564, 0.9574, 0.9951], ["Al", 0.0318, 0.0113, 0.885], ["O", 0.5665, 0.9557, 0.3828], ["Al", 0.113, 0.1495, 0.6543], ["Si", 0.2295, 0.5119, 0.6784], ["O", 0.1885, 0.4568, 0.5572], ["Al", 0.4864, 0.2813, 0.1972], ["O", 0.5509, 0.8298, 0.7834], ["O", 0.0615, 0.2701, 0.5847], ["O", 0.1476, 0.4886, 0.2204], ["O", 0.2357, 0.2719, 0.4356], ["O", 0.0222, 0.2487, 0.2156], ["O", 0.5958, 0.8304, 0.019], ["O", 0.0537, 0.1467, 0.934], ["O", 0.5234, 0.4608, 0.9292], ["O", 0.2785, 0.123, 0.9633], ["Si", 0.4115, 0.8073, 0.834], ["Al", 0.6532, 0.6992, 0.7812], ["O", 0.314, 0.5852, 0.3818], ["O", 0.6782, 0.801, 0.2673], ["O", 0.5161, 0.0455, 0.7192], ["O", 0.4214, 0.2002, 0.8253], ["O", 0.6705, 0.6158, 0.9198], ["Si", 0.03, 0.9093, 0.6479], ["O", 0.4978, 0.0539, 0.9977], ["Al", 0.1384, 0.9827, 0.4098], ["Al", 0.1741, 0.5378, 0.3688], ["O", 0.6579, 0.1145, 0.5208], ["Al", 0.3561, 0.0355, 0.2363], ["O", 0.9355, 0.8411, 0.7136], ["Al", 0.4267, 0.5452, 0.8299], ["O", 0.4045, 0.6821, 0.8826], ["O", 0.6201, 0.9014, 0.5813], ["O", 0.3444, 0.823, 0.7152], ["O", 0.5024, 0.6262, 0.5086], ["Si", 0.0452, 0.747, 0.2971], ["O", 0.8916, 0.9685, 0.9181], ["O", 0.8769, 0.1371, 0.5247], ["Si", 0.7485, 0.2864, 0.2927], ["O", 0.325, 0.7699, 0.5037], ["O", 0.8323, 0.3933, 0.2536], ["O", 0.4395, 0.4203, 0.1753], ["O", 0.9393, 0.0433, 0.1346], ["Si", 0.9035, 0.0257, 0.4515], ["O", 0.9036, 0.7611, 0.2916], ["O", 0.1927, 0.2004, 0.7672], ["Al", 0.7146, 0.7425, 0.9982], ["O", 0.2725, 0.9742, 0.1376], ["O", 0.1723, 0.3287, 0.9584], ["Si", 0.6613, 0.4766, 0.9229], ["O", 0.7864, 0.9599, 0.4262], ["O", 0.9911, 0.9418, 0.5167], ["O", 0.6352, 0.4611, 0.5905], ["Si", 0.5743, 0.9586, 0.0643], ["O", 0.2805, 0.0307, 0.3686], ["O", 0.1494, 0.4773, 0.7875], ["Si", 0.1876, 0.459, 0.9178], ["O", 0.2127, 0.6466, 0.6585]]}, "structure_after_r2scan": {"lattice_angstrom": [[11.808, 0.012, -0.254], [0.012, 11.714, -0.026], [-0.254, -0.026, 11.772]], "sites_fractional": [["Si", 0.7947, 0.7535, 0.2127], ["Al", 0.8099, 0.489, 0.1364], ["O", 0.8216, 0.8228, 0.0948], ["Si", 0.6121, 0.9403, 0.7048], ["O", 0.0542, 0.4111, 0.4007], ["O", 0.6947, 0.6787, 0.6398], ["Si", 0.1211, 0.3474, 0.5081], ["Si", 0.6487, 0.9846, 0.4698], ["Si", 0.1766, 0.2036, 0.9018], ["O", 0.3508, 0.4803, 0.713], ["Si", 0.0829, 0.5638, 0.1338], ["O", 0.8158, 0.1691, 0.268], ["O", 0.3806, 0.9001, 0.9229], ["O", 0.7583, 0.2765, 0.6466], ["O", 0.4495, 0.2656, 0.0349], ["O", 0.0735, 0.6946, 0.1754], ["O", 0.6264, 0.2878, 0.233], ["O", 0.1545, 0.0776, 0.5418], ["O", 0.4609, 0.7546, 0.3244], ["Si", 0.3998, 0.6817, 0.4254], ["O", 0.7751, 0.7641, 0.8606], ["O", 0.1441, 0.921, 0.9226], ["O", 0.5459, 0.2823, 0.6773], ["Si", 0.2662, 0.7789, 0.6195], ["O", 0.9846, 0.0597, 0.3565], ["Si", 0.5932, 0.5911, 0.6045], ["O", 0.1027, 0.8632, 0.3357], ["O", 0.7328, 0.4266, 0.0269], ["O", 0.037, 0.0284, 0.725], ["O", 0.126, 0.5469, 0.0077], ["O", 0.7425, 0.9582, 0.7374], ["Si", 0.5512, 0.8467, 0.2806], ["Si", 0.7564, 0.2083, 0.5291], ["Al", 0.8457, 0.8756, 0.803], ["O", 0.3256, 0.4891, 0.9393], ["O", 0.4072, 0.1768, 0.2523], ["Si", 0.471, 0.1697, 0.6989], ["Si", 0.6565, 0.3613, 0.6801], ["O", 0.7645, 0.6344, 0.1395], ["Al", 0.2787, 0.1459, 0.4895], ["Al", 0.8406, 0.9713, 0.0553], ["Si", 0.9437, 0.1341, 0.2359], ["O", 0.6965, 0.4135, 0.8031], ["O", 0.0777, 0.6473, 0.3942], ["O", 0.9602, 0.4947, 0.138], ["O", 0.7039, 0.0161, 0.0744], ["Al", 0.4266, 0.4183, 0.0287], ["O", 0.7494, 0.3002, 0.4288], ["O", 0.1541, 0.859, 0.6099], ["Si", 0.4241, 0.1565, 0.9526], ["Al", 0.0056, 0.3893, 0.2564], ["O", 0.5131, 0.9158, 0.1668], ["O", 0.3851, 0.1461, 0.5935], ["O", 0.5414, 0.5938, 0.7335], ["Al", 0.267, 0.9577, 0.9935], ["Al", 0.0366, 0.0099, 0.8872], ["O", 0.561, 0.9552, 0.3672], ["Al", 0.1004, 0.1531, 0.6591], ["Si", 0.2257, 0.522, 0.6811], ["O", 0.1742, 0.4704, 0.5592], ["Al", 0.4823, 0.287, 0.1972], ["O", 0.5574, 0.8307, 0.7784], ["O", 0.0489, 0.2783, 0.595], ["O", 0.1422, 0.4831, 0.2331], ["O", 0.2268, 0.2806, 0.4584], ["O", 0.0202, 0.2451, 0.2246], ["O", 0.6076, 0.8282, 0.0006], ["O", 0.0608, 0.1467, 0.9355], ["O", 0.5233, 0.4579, 0.9233], ["O", 0.286, 0.1238, 0.9621], ["Si", 0.4201, 0.8127, 0.83], ["Al", 0.6555, 0.6973, 0.7821], ["O", 0.3112, 0.585, 0.385], ["O", 0.6776, 0.7901, 0.2685], ["O", 0.5417, 0.0536, 0.7273], ["O", 0.4245, 0.1985, 0.8238], ["O", 0.6704, 0.6117, 0.9179], ["Si", 0.0347, 0.9064, 0.6506], ["O", 0.5069, 0.0561, 0.9945], ["Al", 0.1237, 0.9848, 0.4173], ["Al", 0.1716, 0.5354, 0.3831], ["O", 0.652, 0.1178, 0.5087], ["Al", 0.3267, 0.0589, 0.2433], ["O", 0.9552, 0.8283, 0.721], ["Al", 0.4291, 0.5462, 0.8245], ["O", 0.4107, 0.6852, 0.8721], ["O", 0.6047, 0.9069, 0.5711], ["O", 0.3509, 0.8381, 0.7111], ["O", 0.5043, 0.6287, 0.5043], ["Si", 0.0439, 0.7443, 0.3046], ["O", 0.9, 0.9605, 0.9185], ["O", 0.872, 0.1326, 0.5306], ["Si", 0.748, 0.2875, 0.2921], ["O", 0.3288, 0.7745, 0.5003], ["O", 0.8317, 0.393, 0.2524], ["O", 0.4403, 0.4273, 0.1717], ["O", 0.942, 0.0419, 0.1374], ["Si", 0.8945, 0.0213, 0.4556], ["O", 0.9028, 0.7553, 0.2983], ["O", 0.1909, 0.201, 0.7677], ["Al", 0.7236, 0.7355, 0.9982], ["O", 0.2778, 0.9756, 0.1375], ["O", 0.1807, 0.3319, 0.9548], ["Si", 0.6606, 0.4727, 0.9196], ["O", 0.7772, 0.9573, 0.4257], ["O", 0.9829, 0.9367, 0.5213], ["O", 0.6364, 0.4608, 0.5864], ["Si", 0.5831, 0.9532, 0.0548], ["O", 0.2574, 0.0464, 0.3716], ["O", 0.1482, 0.4918, 0.79], ["Si", 0.1908, 0.465, 0.9197], ["O", 0.2217, 0.6577, 0.6608]]}, "run_times": ["r²SCAN and HSE06 on the channel in our DFT code, 2 runs (3 to 12 atoms): 8 to 30 s each on 16 vCPUs (AMD EPYC, Intel Xeon).", "melt, quench and vibrations of the glass with PET-MAD, 6 runs (112 atoms): 2,626 to 3,510 s each on 4 vCPUs (AMD EPYC).", "r²SCAN relaxation of the glass in our DFT code, 6 runs (112 atoms): 91 to 248 s each on 16 vCPUs (AMD EPYC, Intel Xeon).", "levels of the glass in our DFT code, once with HSE06 and twice with dielectric-dependent PBE0, 6 runs (112 atoms): 170 to 353 s each on 16 vCPUs (AMD EPYC, Intel Xeon).", "melt and quench of the film with PET-MAD, 16 runs (138 atoms): 815 to 1,371 s each on 4 vCPUs (Intel Xeon).", "relaxation of the sheet on the film with PET-MAD and D3, 16 runs (174 atoms): 247 to 867 s each on 4 vCPUs (AMD EPYC, Intel Xeon).", "r²SCAN+rVV10 relaxation of the stack in our DFT code, 16 runs (174 atoms): 50 to 108 s each on 16 vCPUs (AMD EPYC, Intel Xeon)."]}